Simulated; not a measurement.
{"formula": "Ta5Nb4Pt", "space_group": "P4/mmm", "property": "plasma frequency and Fermi velocity", "method": {"name": "r²SCAN", "program": "The DFT code and BoltzTraP2 26.3.1", "known_error": "In our tests on 28 metals, its plasma frequencies missed the measured ones by 13% in the median and were mostly too high, most of all in the magnets Fe and FeSn, at 1.7 and 2.6 times the measured."}, "notes": ["BoltzTraP2 interpolated the bands from 1890 irreducible k-points. The sums over the Fermi surface are at 300 K, without spin–orbit coupling. The plasma frequency is Drude's, unscreened. All electrons are taken to have one mean free path λ, which isn't calculated. Correlations that make electrons heavier are left out."], "values": {"plasma_frequency_eV": 5.8, "rms_fermi_velocity_1e5_m_per_s": 4.64, "resistivity_times_mean_free_path_1e-16_ohm_m2": 7.36, "lowest_plasma_frequency_eV": 4.47, "highest_plasma_frequency_eV": 6.36, "resistivity_times_mean_free_path_along_best_axis_1e-16_ohm_m2": 6.08, "resistivity_times_mean_free_path_along_worst_axis_1e-16_ohm_m2": 12.7}, "structure": {"cell": {"a": 3.307, "c": 16.192}, "sites": [["Ta", "1a", 0, 0, 0], ["Ta", "2g", 0, 0, 0.2053], ["Ta", "2g", 0, 0, 0.4025], ["Nb", "2h", 0.5, 0.5, 0.1013], ["Nb", "2h", 0.5, 0.5, 0.3051], ["Pt", "1d", 0.5, 0.5, 0.5]], "relaxed_in": "r²SCAN", "starting_structure": "a calculated one from the Alexandria database"}, "ground_state": {"method": "r²SCAN", "program": "dft", "energy_above_hull_meV_per_atom": 64, "magnetic_order": "none"}, "notes_on_the_results": {"notes": ["The plasma frequency is 6.36 eV in the ab plane and 4.47 along c, with a root mean square of 5.80. On their own k-mesh, these sums have 1.06 states per eV and atom at the Fermi level.", "The resistivity times λ is 6.08 × 10⁻¹⁶ Ω m² in the ab plane and 12.7 along c, with a harmonic mean of 7.36."]}, "run_times": {"this_property": ["r²SCAN single point with band energies (10 atoms, 288 k-points, bands at 56 k-points): 21 s on 4 vCPUs (AMD EPYC).", "r²SCAN single point with band energies, 9 runs (10 atoms, 288 k-points): from 10 s (bands at 128 k-points) to 24 s (bands at 768 k-points) on 16 vCPUs (AMD EPYC), summing to 2.6 min.", "BoltzTraP2, band interpolation and Boltzmann transport, 5 runs (10 atoms, 13 bands): from 6 s (56 irreducible k-points) to 36 s (1,890 irreducible k-points) on 4 vCPUs (AMD EPYC), summing to 71 s.", "Together these used 49 vCPU-minutes."]}}